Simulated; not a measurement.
{"formula": "Nb2Co6B", "space_group": "Fm-3m", "property": "Bader charges", "method": {"name": "r²SCAN, with Bader's analysis of the density", "program": "our DFT code", "known_error": "In our tests on over 100 crystals, our DFT code's and VASP's mean charges of an element differed by 0.01 e in the median, and by about 0.3 e at most, in perchlorates, where our DFT code's match a calculation with all the electrons."}, "notes": ["A Bader charge is not an oxidation state: in a salt it's usually smaller, and in an alloy it also counts how the atoms share the space.", "Our own script averages the atoms' charges, and gives any maximum of the density on a bond between two like atoms of a non-metal or metalloid to those atoms.", "Electrons between the atoms, as in an electride, count as an atom's unless the density has a maximum there.", "The remaining notes are on the crystal's structure and ground state.", "r²SCAN puts the magnetic metals Cr, Fe and Co too low in energy beside many of their compounds, so one that has been made can seem unstable, most of all where that element is among its competing phases.", "r²SCAN can give a metal moments that are too large, or that the real one lacks, and can choose the wrong order."], "caution": "The crystal's structure or ground state is in some doubt; see the notes after the results.", "values": {"mean_charges_e": {"Nb": 1.3, "Co": -0.37, "B": -0.36}, "mean_basin_volumes_Å3": {"Nb": 12.4, "Co": 11.5, "B": 6.8}}, "structure": {"cell": {"a": 7.386}, "sites": [["Nb", "8c", 0.25, 0.25, 0.25], ["Co", "24e", 0.2602, 0, 0], ["B", "4a", 0, 0, 0]], "relaxed_in": "r²SCAN", "starting_structure": "a calculated one from the Open Quantum Materials Database"}, "ground_state": {"method": "r²SCAN", "program": "our DFT code", "energy_above_hull_meV_per_atom": 113, "magnetic_order": "antiferromagnetic", "kind_of_order_is_decided_in_this_method": false}, "notes_on_the_results": {"notes": ["The remaining notes are on the crystal's structure and ground state.", "The magnetic order is undecided, since the lowest states are too close to rank with confidence.", "In its magnetic order, a distortion strains the crystal by up to 1.1% and shifts atoms by up to 0.01 Å, which is averaged out in the structure that is given."]}, "run_times": {"this_property": ["Our DFT code, r²SCAN single point with Bader charges (9 atoms, 1,024 k-points, spin-polarised): 48 s on 16 vCPUs (AMD EPYC)."]}}